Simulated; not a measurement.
{"formula": "Na2Ca2WO6", "space_group": "C2/m", "property": "refractive index and optical absorption", "method": {"name": "r²SCAN by independent particles, moved to HSE06's gap, without excitons, local fields, phonons or spin–orbit coupling", "program": "dft", "known_error": "In our tests on 54 crystals with direct gaps over 1.2 eV, it missed the refractive index measured below the gap by 3% on average, while Abbe numbers were about a quarter too high, and absorption near the edge was often only half the measured."}, "notes": ["If p, d or f levels of W form a band edge, spin–orbit coupling mixes them, which can brighten a weak or forbidden transition, though not one that parity forbids, and can shrink the spread between polarisations.", "The onsets share the error of HSE06's gap. In our tests on 35 oxides of early transition metals to which it gave over 4 eV, HSE06's gap was always wider than the measured one, mostly an edge of absorption, by 1.0 eV on average.", "Coordinates of k are in the reciprocal axes of the conventional cell.", "The remaining notes are on the crystal's structure and ground state.", "In a wide-gap oxide of Ti, V, Nb, Ta, Mo or W, the gap in r²SCAN is typically 0 to 15% below the measured edge of absorption, by our tests."], "caution": "Some of these results are doubtful; see the notes after them.", "values": {"refractive_index_at_long_wavelengths": 1.86, "electronic_permittivity": 3.45, "refractive_index_at_589_nm": 1.9, "refractive_index_at_589_nm_by_polarisation": {"nearly perpendicular to the ab plane": 1.84, "at 8° from a": 1.91, "along b": 1.94}, "birefringence_at_long_wavelengths": 0.095, "birefringence_at_589_nm": 0.103, "abbe_number": 28, "onset_of_direct_absorption_at_1_per_μm_eV": 5.2, "onset_above_band_gap_eV": 0.2, "onset_of_direct_absorption_at_10_per_μm_eV": 5.47, "direct_absorption_at_589_nm_per_μm": 0, "efficiency_of_an_ideal_solar_cell_0.5_μm_thick_by_direct_absorption_percent": 0.0}, "structure": {"cell": {"a": 5.794, "b": 9.674, "c": 5.767, "beta": 108}, "sites": [["Na", "4g", 0, 0.1609, 0], ["Ca", "4h", 0, 0.3376, 0.5], ["W", "2c", 0, 0, 0.5], ["O", "4i", 0.2122, 0, 0.3002], ["O", "8j", 0.1986, 0.1454, 0.6968]], "relaxed_in": "r²SCAN", "starting_structure": "a calculated one from the Alexandria database"}, "ground_state": {"method": "r²SCAN", "program": "dft", "energy_above_hull_meV_per_atom": 60, "magnetic_order": "none"}, "notes_on_the_results": {"notes": ["Every transition is moved up by 1.08 eV, which makes the least direct gap 5.04 eV, as in HSE06. The band gap in HSE06 is 4.99 eV, and without phonons nothing is absorbed between the two.", "The transition across r²SCAN's least direct gap, at the zone-boundary point k = (0, 1, 0), is forbidden or nearly so: its Kane energy 2|p|²/m is under 0.01 eV. The first transition at that point whose mean Kane energy is 1 eV or more lies 0.65 eV higher.", "Some polarisation reaches 1 per μm at 5.17 eV, and at 5.31 eV all of them do, a spread of 0.14 eV. The first polarisation lies at 32° from a and the last along b, 90° apart.", "Up to 12 eV, the mean ε₂, smoothed by 0.1 eV, has peaks of 7.2 at 6.1 eV and 3.5 at 7.4 eV.", "Spin–orbit coupling, which is left out, narrows the least direct gap by 0.09 eV, and may move the onsets by as much."]}, "run_times": {"this_property": ["HSE06 single point with band energies (11 atoms, 36 k-points, bands at 6 k-points): 16 s on 16 vCPUs (Intel Xeon).", "r²SCAN single point with independent-particle optics (11 atoms, 5×5×5 k-mesh, 93 bands, k·p interpolation between the k-points): 80 s on 4 vCPUs (Intel Xeon).", "r²SCAN single point with independent-particle optics (11 atoms, 5×5×5 k-mesh, 1 k-point for the optics, 35 empty bands): 27 s on 4 vCPUs (Intel Xeon).", "Together these used 11 vCPU-minutes."]}}